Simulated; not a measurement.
{"formula": "Mg14CoFeO16", "space_group": "P4/mmm", "property": "effective masses", "method": {"name": "r²SCAN+U without spin–orbit coupling or phonons, as the bare bands' conductivity masses, averaged over each edge's carriers at 300 K", "program": "The DFT code and BoltzTraP2 26.3.1"}, "notes": ["A carrier's mass is the harmonic mean over directions.", "The distance to the next band is the least at one k-point, among the states within 0.1 eV of the edge.", "The moments are held in their order, which a real crystal may have lost at 300 K. Another order, even of nearly the same energy, can halve or double a heavy mass.", "Values are capped at 50 mₑ. A heavier mass is only rough, and the interpolation's noise can make it far too light.", "The calculated cell is nearly 32 copies of a smaller one. That folds the bands, so the next band can be the same one, brought from another wavevector.", "These masses can depend strongly on the U, and with the same U two codes differed by a quarter in one of our tests. Real carriers in such a crystal may hop as small polarons, which are left out.", "The remaining notes are on the crystal's structure and ground state.", "In our tests on oxides, the gap in r²SCAN with a U missed measured ones by 0.5 eV on average, and was about as often too wide as too narrow.", "r²SCAN+U can choose the wrong magnetic order, or give one to a crystal that really has none."], "caution": "Some of these results are doubtful; see the notes after them.", "values": {"electron_mass_mₑ": "over 50", "electron_masses_by_direction_mₑ": {"in the ab plane": "over 50", "along c": "over 50"}, "electron_density_of_states_mass_mₑ": 20, "effective_density_of_conduction_states_at_300_K_per_cm3": 2.3e+21, "distance_to_the_next_conduction_band_of_its_spin_eV": 0.92, "hole_mass_mₑ": "over 50", "hole_masses_by_direction_mₑ": {"in the ab plane": "over 50", "along c": "over 50"}, "hole_density_of_states_mass_mₑ": 23, "effective_density_of_valence_states_at_300_K_per_cm3": 2.7e+21, "distance_to_the_next_valence_band_of_its_spin_eV": 0.9}, "structure": {"cell": {"a": 8.451, "c": 4.203}, "sites": [["Mg", "2e", 0, 0.5, 0.5], ["Mg", "4k", 0.25, 0.25, 0.5], ["Mg", "4l", 0.2495, 0, 0], ["Mg", "4n", 0.2473, 0.5, 0], ["Co", "1b", 0, 0, 0.5], ["Fe", "1d", 0.5, 0.5, 0.5], ["O", "1a", 0, 0, 0], ["O", "1c", 0.5, 0.5, 0], ["O", "2f", 0, 0.5, 0], ["O", "4j", 0.2502, 0.2502, 0], ["O", "4m", 0.2523, 0, 0.5], ["O", "4o", 0.2441, 0.5, 0.5]], "relaxed_in": "r²SCAN+U (U = 2.3 eV on Co and 2.5 eV on Fe)", "starting_structure": "a calculated one from the Materials Project"}, "ground_state": {"method": "r²SCAN+U", "program": "dft", "energy_above_hull_meV_per_atom": 11, "magnetic_order": "antiferromagnetic"}, "notes_on_the_results": {"notes": ["Electrons: 3300 mₑ in the ab plane and 170 along c, with a harmonic mean of 470. Their density-of-states mass, with all bands and valleys, is 20.3 mₑ. At the edge's own wavevector, the next band of its spin lies 0.93 eV higher. Among the states within 0.1 eV of the edge, that vertical distance falls to about 0.92 eV.", "Holes: 470 mₑ in the ab plane and 23000 along c, with a harmonic mean of 700. Their density-of-states mass, with all bands and valleys, is 22.9 mₑ. At the edge's own wavevector, the next band of its spin lies 0.98 eV lower. Among the states within 0.1 eV of the edge, that vertical distance falls to about 0.90 eV.", "The remaining notes are on the crystal's structure and ground state.", "The lowest calculated mixture of competing phases rests on the fitted energy of Co, with which that metal's compounds are usually off by 0.1 eV for each of its atoms, and seldom by over 0.3. Alloys and other metal-rich compounds of Co are left out in r²SCAN+U, and one of them might lower the mixture."], "on_the_method": {"known_error": "We have no test on magnets or on bands as narrow as its electrons' and holes', whose masses depend strongly on the functional and the U, and whose real carriers often hop as small polarons."}}, "run_times": {"this_property": ["r²SCAN+U single point with band energies, 4 runs (64 atoms, 80 k-points, spin-polarised): from 79 s (bands at 32 k-points) to 7.0 min (bands at 320 k-points) on 16 vCPUs (AMD EPYC), summing to 15 min.", "BoltzTraP2, band interpolation and Boltzmann transport (64 atoms, 4 bands, 32 irreducible k-points): 4 s on 4 vCPUs (AMD EPYC).", "Together these used 4.1 vCPU-hours."]}}